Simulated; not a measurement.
{"formula": "Hf2NiGe", "space_group": "P2_1/m", "property": "Bader charges", "method": {"name": "r²SCAN, with Bader's analysis of the density", "program": "our DFT code", "known_error": "In our tests on over 100 crystals, our DFT code's and VASP's mean charges of an element differed by 0.01 e in the median, and by about 0.3 e at most, in perchlorates, where our DFT code's match a calculation with all the electrons."}, "notes": ["A Bader charge is not an oxidation state: in a salt it's usually smaller, and in an alloy it also counts how the atoms share the space.", "Our own script averages the atoms' charges, and gives any maximum of the density on a bond between two like atoms of a non-metal or metalloid to those atoms.", "Electrons between the atoms, as in an electride, count as an atom's unless the density has a maximum there.", "The values leave out spin–orbit coupling."], "values": {"mean_charges_e": {"Hf": 1.52, "Ni": -1.55, "Ge": -1.5}, "mean_basin_volumes_Å3": {"Hf": 14.8, "Ni": 18.2, "Ge": 21.4}}, "structure": {"cell": {"a": 5.317, "b": 3.686, "c": 7.507, "beta": 109.8}, "sites": [["Hf", "2e", 0.1966, 0.25, 0.4159], ["Hf", "2e", 0.7308, 0.25, 0.9377], ["Ni", "2e", 0.1356, 0.25, 0.7952], ["Ge", "2e", 0.6313, 0.25, 0.2915]], "relaxed_in": "r²SCAN", "starting_structure": "a calculated one from the Alexandria database"}, "ground_state": {"method": "r²SCAN", "program": "our DFT code", "energy_above_hull_meV_per_atom": 39, "magnetic_order": "none"}, "run_times": {"this_property": ["Our DFT code, r²SCAN single point with Bader charges (8 atoms, 630 k-points): 20 s on 16 vCPUs (AMD EPYC)."]}}